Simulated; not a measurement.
{"formula": "TlCeSn2Br8", "space_group": "P2/m", "property": "Mössbauer parameters", "of": {"nucleus": "119Sn"}, "method": {"name": "r²SCAN", "program": "dft", "known_error": "In our tests its isomer shifts missed 27 measured ones by 0.12 mm/s on average, and its splittings were typically a quarter off, and too large for tin(II)."}, "notes": ["The parameters are for atoms at rest. Velocities are for the γ ray of 23.87 keV. They are calculated without the U, on the structure and in the magnetic order that r²SCAN+U gave. The splitting has the sign of eQVzz, for the excited level's tabulated quadrupole moment Q of −132 mb (Stone, IAEA, INDC(NDS)-0833, 2021).", "The hyperfine field rests on the calculated magnetic order, leaves out its orbital and dipolar parts, and isn't given as a value. At Sb in Pd₂MnSb it was 15% too large (Phys. Rev. C 13, OSTI 7362589).", "The isomer shift is against CaSnO₃ or SnO₂, from the density at the nucleus by a straight line that is fitted to the measured shifts of 27 sites. How well it ranks similar crystals hasn't been tested.", "Spin–orbit coupling is left out, which can move the gradients at and beside Tl, Ce and Sn. In our tests it moved some heavy elements' by next to nothing, and Bi's in Bi₂Se₃ by over half.", "The gradients are those of the magnetic state, whose order, uneven filling of the orbitals or slight distortion can give a site a gradient or an asymmetry that the structure's symmetry forbids.", "The remaining notes are on the crystal's structure and ground state.", "In our tests on UO₂, CeO₂ and CeF₃, the gap in r²SCAN+U was about 1 to 3 eV too narrow (against the measured gaps in Chen and Kaltsoyannis, J. Phys. Chem. C 126, 11426, 2022; Lukens et al., Chemical Science, 2023; and Itoh et al., Journal of Luminescence, 2009).", "r²SCAN+U can choose the wrong magnetic order, or give one to a crystal that really has none."], "caution": "The crystal's structure or ground state is in some doubt; see the notes after the results.", "values": {"sites": {"Sn": {"isomer_shift_mm_per_s": 4.2, "quadrupole_splitting_mm_per_s": 0.34, "Vzz_1e21_V_per_m2": -3.95, "asymmetry": 0.41, "Vzz_axis": "along b", "contact_hyperfine_field_T": null}}}, "structure": {"cell": {"a": 6.883, "b": 9.083, "c": 7.229, "beta": 90.95}, "sites": [["Tl", "1a", 0, 0, 0], ["Ce", "1b", 0, 0.5, 0], ["Sn", "2l", 0.5, 0.2443, 0.5], ["Br", "2m", 0.2708, 0, 0.6299], ["Br", "2n", 0.2412, 0.5, 0.6675], ["Br", "4o", 0.2546, 0.2727, 0.1574]], "relaxed_in": "r²SCAN+U (U = 1 eV on Ce)", "starting_structure": "a calculated one from the Alexandria database"}, "ground_state": {"method": "r²SCAN+U", "program": "dft", "energy_above_hull_meV_per_atom": 56, "magnetic_order": "ferromagnetic", "kind_of_order_is_decided_in_this_method": false}, "notes_on_the_results": {"notes": ["At Sn the calculation gives a contact hyperfine field of −2.3 T, counted as positive along the crystal's net spin moment.", "By Löwdin's projections, Sn's valence shell holds 1.95 s and 1.38 p electrons, of which the p orbital along the axis of Vzz holds 0.49 electrons, and the two across it 0.45 each on average. These counts move charge from anions to cations, so they compare only between sites with like neighbours, and to about 0.03 electron. In our tests an imbalance of under 0.2 electron followed the gradient poorly. In a few test crystals an s electron was worth about +3.6 mm/s of shift, and a p electron −0.4.", "The remaining notes are on the crystal's structure and ground state.", "The magnetic order is undecided, since the lowest states are too close to rank with confidence.", "The electrons with a U may settle in several states, and this is the lowest that a search found in this cell."]}, "run_times": {"this_property": ["r²SCAN single point (12 atoms, 24 k-points, spin-polarised): 77 s on 4 vCPUs (Intel Xeon).", "r²SCAN single point, 2 runs (12 atoms, 90 k-points, spin-polarised): 43 to 55 s each on 16 vCPUs (Intel Xeon).", "r²SCAN single point with electric field gradients (12 atoms, 90 k-points, spin-polarised): 56 s on 16 vCPUs (Intel Xeon).", "Together these used 46 vCPU-minutes."]}}